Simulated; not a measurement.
{"formula": "Cu2InGaS4", "space_group": "I-42m", "property": "effective masses", "method": {"name": "r²SCAN without spin–orbit coupling or phonons, as the bare bands' conductivity masses, averaged over each edge's carriers at 300 K", "program": "The DFT code and BoltzTraP2 26.3.1"}, "notes": ["A carrier's mass is the harmonic mean over directions.", "The distance to the next band is the least at one k-point, among the states within 0.1 eV of the edge.", "Spin–orbit coupling on its heavy atoms can change the masses markedly.", "Spin–orbit coupling splits a degenerate valence top, and can make the holes' density-of-states mass lighter.", "The remaining notes are on the crystal's structure and ground state.", "r²SCAN puts Cu's and Ag's filled d levels too high, so such a compound's gap is typically 0.6 to 1.1 eV too narrow, and can close."], "caution": "Some of these results are doubtful; see the notes after them.", "values": {"electron_mass_mₑ": 0.15, "electron_masses_by_direction_mₑ": {"in the ab plane": 0.15, "along c": 0.16}, "electron_density_of_states_mass_mₑ": 0.14, "effective_density_of_conduction_states_at_300_K_per_cm3": 1.3e+18, "conduction_bottom_at": "Γ", "distance_to_the_next_conduction_band_eV": 1.52, "hole_mass_mₑ": 0.85, "hole_masses_by_direction_mₑ": {"in the ab plane": 0.77, "along c": 1.1}, "hole_density_of_states_mass_mₑ": 1.7, "effective_density_of_valence_states_at_300_K_per_cm3": 5.6e+19, "valence_top_at": "Γ", "distance_to_the_next_valence_band_eV": 0.0}, "structure": {"cell": {"a": 5.427, "c": 10.775}, "sites": [["Cu", "4d", 0, 0.5, 0.25], ["In", "2a", 0, 0, 0], ["Ga", "2b", 0, 0, 0.5], ["S", "8i", 0.2346, 0.2346, 0.3672]], "relaxed_in": "r²SCAN", "starting_structure": "a calculated one from the Alexandria database"}, "ground_state": {"method": "r²SCAN", "program": "dft", "energy_above_hull_meV_per_atom": 3, "magnetic_order": "none"}, "notes_on_the_results": {"notes": ["Two bands meet at the valence top.", "The gap of these bands, 0.59 eV, is well under HSE06's with spin–orbit coupling, 1.41, so a light band's mass is probably too light."], "on_the_method": {"known_error": "These bands' gap is far from HSE06's, which our tests don't cover, and a light band's mass can then be off by a factor of two or more."}}, "run_times": {"this_property": ["r²SCAN single point with band energies, 3 runs (8 atoms, 147 k-points): from 12 s (bands at 46 k-points) to 25 s (bands at 167 k-points) on 4 vCPUs (AMD EPYC), summing to 59 s.", "r²SCAN single point with band energies, 3 runs (8 atoms, 147 k-points): from 13 s to 15 s (both of those: bands at 320 k-points) on 16 vCPUs (AMD EPYC), summing to 43 s.", "BoltzTraP2, band interpolation and Boltzmann transport (8 atoms, 4 bands, 544 irreducible k-points): 17 s on 4 vCPUs (AMD EPYC).", "Together these used 17 vCPU-minutes."]}}